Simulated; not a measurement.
{"formula": "Pt4CuGa", "space_group": "C2/m", "property": "relaxed structure and formation energy", "method": {"name": "r²SCAN", "program": "our DFT code", "known_error": "On alloys and other crystals with few anions or none in our tests, it missed measured formation enthalpies by 0.05 eV per atom and volumes by 1.5% on average. Its competing phases and elements may have used any of our builds. Put on one zero, their energies agreed within 0.13 meV per atom in nine of ten, but about one magnetic run in fifty ended in another state."}, "notes": ["A learned potential took the relaxation's first steps, and DFT finished it. No distortion of lower symmetry was looked for, except any that an order of spins or orbitals brings, so the crystal may be unstable against one.", "The values with spin–orbit coupling rest on a further run, with no atom moved. All the others leave it out. In our tests on six compounds, our DFT code and VASP differed by 0.01 eV per atom on average in the coupling's effect on the formation energy.", "The hull is built from a list of measured and predicted phases of these elements, in the same method. Most of those were relaxed by a learned potential and then loosely by DFT, which in a few left the potential's cell as it was.", "In our tests the cohesive energies of 22 transition metals missed by 0.4 eV per atom on average, and a compound carries its elements' errors in proportion.", "The states at the Fermi level are averaged over about 0.1 eV.", "A label such as Pt1 counts that element's sites, in the structure's order.", "The formation energy is relative to fcc Pt, fcc Cu and α-Ga.", "Our list of phases has no other structure of this formula, so none was compared."], "values": {"formation_energy_eV_per_atom": -0.354, "energy_above_hull_meV_per_atom": 30, "cohesive_energy_eV_per_atom": 5.26, "band_gap_eV": 0.0, "states_at_fermi_level_per_eV_per_atom": 0.44, "unenhanced_sommerfeld_coefficient_mJ_per_K2_per_mol_of_atoms": 1.04, "density_g_per_cm3": 17.59, "volume_Å3_per_atom": 14.37, "magnetic_order": "none", "formation_energy_with_spin_orbit_eV_per_atom": -0.327, "band_gap_with_spin_orbit_eV": 0.0, "states_at_fermi_level_with_spin_orbit_per_eV_per_atom": 0.48, "dimensions_of_bonding": 3, "is_polar": false, "nearest_neighbours_Å": {"Pt–Cu": 2.62, "Pt–Ga": 2.62}, "neighbours": {"Pt1": "2 Ga at 2.62 Å, 2 Cu at 2.63 Å and 8 Pt (2 at 2.79, 2 at 2.81 and 4 at 2.86 Å) [cuboctahedron]", "Pt2": "2 Cu at 2.62 Å, 2 Ga at 2.62 Å and 8 Pt at 2.79 to 2.86 Å [cuboctahedron]", "Cu": "8 Pt (4 at 2.62 and 4 at 2.63 Å), 2 Ga at 2.79 Å and 2 Cu at 2.81 Å [cuboctahedron]", "Ga": "8 Pt at 2.62 Å, 2 Cu at 2.79 Å and 2 Ga at 2.81 Å [cuboctahedron]"}, "lowest_mixture_of_other_formulas": [{"formula": "Pt3Ga", "space_group": "P4/mbm", "share_of_atoms": 0.444, "formation_energy_eV_per_atom": -0.48, "structure_is_from": "the Materials Project"}, {"formula": "Pt3Cu2Ga", "space_group": "C2/m", "share_of_atoms": 0.333, "formation_energy_eV_per_atom": -0.419, "structure_is_from": "our own calculations"}, {"formula": "Pt3Cu", "space_group": "Cmmm", "share_of_atoms": 0.222, "formation_energy_eV_per_atom": -0.141, "structure_is_from": "Alexandria"}], "energy_above_that_mixture_meV_per_atom": 30}, "structure": {"cell": {"a": 11.369, "b": 2.806, "c": 5.579, "beta": 104.29}, "sites": [["Pt", "4i", 0.3436, 0, 0.172], ["Pt", "4i", 0.3435, 0, 0.6714], ["Cu", "2a", 0, 0, 0], ["Ga", "2c", 0, 0, 0.5]], "relaxed_in": "r²SCAN", "before_relaxation": {"source": "a calculated one from the Alexandria database", "space_group": "C2/m", "cell": {"a": 11.566, "b": 2.816, "c": 5.629, "beta": 104.05}, "sites": [["Pt", "4i", 0.3428, 0, 0.1714], ["Pt", "4i", 0.3425, 0, 0.6709], ["Cu", "2a", 0, 0, 0], ["Ga", "2c", 0, 0, 0.5]]}}, "notes_on_the_results": {"notes": ["No lower state came from starting with parallel spins."]}, "run_times": {"relaxation_and_ground_state": ["The learned potential PET-MAD, first guess at the structure, which DFT may not use (6 atoms): 11 s on 4 vCPUs (AMD EPYC).", "Our DFT code, r²SCAN single point, 5 runs (6 atoms): from 8 s (108 k-points, spin-polarised) to 23 s (972 k-points) on 4 vCPUs, summing to 80 s.", "Our DFT code, r²SCAN relaxation, 2 runs (6 atoms): 12 s (525 k-points, 6 steps) and 15 s (972 k-points, 5 steps) on 16 vCPUs (AMD EPYC).", "Our DFT code, r²SCAN single point with band energies (6 atoms, 525 k-points, bands at 614 k-points): 10 s on 16 vCPUs (AMD EPYC).", "Our DFT code, r²SCAN single point with density of states (6 atoms, 270 k-points, 2,160-point k-mesh for the density of states): 8 s on 16 vCPUs (AMD EPYC).", "Our DFT code, r²SCAN+SOC single point with density of states (6 atoms, 270 k-points, 2,160-point k-mesh for the density of states): 32 s on 16 vCPUs (AMD EPYC).", "Together these used 27 vCPU-minutes."]}}